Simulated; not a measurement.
{"formula": "CrPSeS3", "space_group": "C2/m", "property": "one free layer's structure and bands, and the energy to peel it off the crystal", "method": {"name": "r²SCAN+rVV10, with HSE06 for the gap that is marked so", "program": "dft", "known_error": "Layers with moments or a Hubbard U are all but untested against measurement, and in our tests of r²SCAN+rVV10 on others its exfoliation energies lay within the wide scatter of measurements for three crystals and 35% under the one measurement for a fourth, the gaps of 11 monolayers were on average a fifth narrower than tunnelling spectra give on a substrate (which itself narrows them), and the ionisation energies of three dichalcogenides were within 0.15 eV of the usual values on a substrate, so that with the narrow gaps their affinities came out 0.4 to 0.6 eV too large, while wide-gap BN's ionisation energy was 1.5 eV too small. Those tests were all without HSE06."}, "notes": ["The layer's values leave out spin–orbit coupling.", "The free layer keeps the order of spins that it has within the crystal, though the crystal as a whole is antiferromagnetic, and no other was tried.", "The shortest contact between the crystal's layers is S–S.", "The layer was relaxed with about 14 Å of vacuum between its images, keeping its symmetry, and wasn't tested for distortions or unstable vibrations. Its cell is converged to about 0.3% by its stress, with any steps made between relaxations in fixed cells.", "The space group and the ground state are the bulk crystal's, as are the sizes of the errors in the later notes, though their warnings about the method hold for the layer too.", "The remaining notes are on the crystal's structure and ground state.", "Without a U, the gap in r²SCAN+rVV10 of a compound with moments on an open d shell can be several times too narrow.", "r²SCAN+rVV10 can choose the wrong magnetic order, or give one to a crystal that really has none."], "caution": "Some of these results are doubtful; see the notes after them.", "structure": {"free_layer": {"layer_group_in_its_standard_setting": "c2/m11", "cell": {"a": 6.632, "b": 6.632, "gamma": 112.13}, "columns": ["element", "x", "y", "height_Å", "moment_within_its_sphere_μB"], "atoms": [["Cr", 0.2495, 0.2495, 0.0, 2.77], ["Cr", 0.7505, 0.7505, 0.0, 2.77], ["P", 0.79, 0.21, -0.995, 0.02], ["P", 0.21, 0.79, 0.995, 0.02], ["Se", 0.1256, 0.8744, -1.047, -0.07], ["Se", 0.8744, 0.1256, 1.047, -0.07], ["S", 0.087, 0.3721, -1.808, -0.01], ["S", 0.6279, 0.913, -1.808, -0.01], ["S", 0.6012, 0.3988, -1.198, -0.02], ["S", 0.3988, 0.6012, 1.198, -0.02], ["S", 0.3721, 0.087, 1.808, -0.01], ["S", 0.913, 0.6279, 1.808, -0.01]], "relaxed_in": "r²SCAN+rVV10"}, "bulk_crystal": {"cell": {"a": 11.005, "b": 7.405, "c": 6.162, "beta": 92.78}, "sites": [["Cr", "4g", 0, 0.2493, 0], ["P", "4i", 0.2059, 0, 0.8392], ["Se", "4i", 0.1304, 0, 0.1711], ["S", "4i", 0.394, 0, 0.8056], ["S", "8j", 0.135, 0.2298, 0.7072]], "relaxed_in": "r²SCAN+rVV10", "starting_structure": "a calculated one from the Open Quantum Materials Database"}}, "values": {"exfoliation_energy_meV_per_Å2": 17.7, "exfoliation_energy_meV_per_atom": 60, "layer_band_gap_eV": 1.37, "layer_gap_is_direct": true, "layer_least_direct_gap_within_one_spin_eV": 1.67, "layer_valence_top_at": "Γ", "layer_conduction_bottom_at": "Γ", "layer_band_gap_hse06_eV": 2.21, "layer_ionisation_energy_eV": 6.05, "layer_electron_affinity_eV": 4.68, "layer_magnetic_order": "ferromagnetic", "layer_net_moment_μB_per_formula_unit": 3.0, "layer_thickness_between_outermost_nuclei_Å": 3.62, "layer_strain_when_freed_percent": 0.0, "layer_spacing_in_the_crystal_Å": 6.16, "shortest_contact_between_layers_Å": 3.69}, "ground_state": {"method": "r²SCAN+rVV10", "program": "dft", "energy_above_hull_meV_per_atom": 3, "magnetic_order": "antiferromagnetic", "kind_of_order_is_decided_in_this_method": false}, "notes_on_the_results": {"notes": ["The edges of the layer's gap belong to opposite spins.", "Where the edges lie is less sure than the gap, since other valleys may come close.", "In HSE06, by the DFT code, at the same positions and without spin–orbit coupling, the layer's gap is 2.21 eV. The crystal's gap in HSE06 is 2.16 eV.", "The remaining notes are on the crystal's structure and ground state.", "The magnetic order is undecided, since the lowest states are too close to rank with confidence."]}, "run_times": {"this_property": ["r²SCAN+rVV10 single point, 10 runs (24 atoms, 48 k-points, spin-polarised): 12 to 38 s each on 16 vCPUs (AMD EPYC), summing to 4.9 min.", "r²SCAN+rVV10 single point, 2 runs (12 atoms, 16 k-points, spin-polarised, cell with vacuum): 23 to 24 s each on 4 vCPUs (AMD EPYC).", "r²SCAN+rVV10 relaxation in a fixed cell, 3 runs (12 atoms, 16 k-points, spin-polarised, cell with vacuum): from 12 s (4 steps) to 16 s (6 steps) on 16 vCPUs (AMD EPYC), summing to 43 s.", "r²SCAN+rVV10 single point with band energies, 2 runs (12 atoms, 16 k-points, spin-polarised, cell with vacuum): 14 s (bands at 24 k-points) and 24 s (bands at 50 k-points) on 16 vCPUs (AMD EPYC).", "HSE06 single point with band energies (12 atoms, 12 k-points, bands at 2 k-points, spin-polarised, cell with vacuum): 28 s on 32 vCPUs (AMD EPYC).", "HSE06 single point with band energies (24 atoms, 18 k-points, bands at 7 k-points, spin-polarised): 53 s on 16 vCPUs (AMD EPYC).", "Together these used 2.2 vCPU-hours."]}}